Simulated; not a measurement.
{"material": "amorphous Sb₂₂Se₇₈", "family": "infrared chalcogenide glasses", "design": {"base": "Se", "second": "Sb", "second_percent": 22, "third": null, "third_percent": 0, "fourth": null, "fourth_percent": 0}, "nominal_atomic_percent": {"Sb": 22.0, "Se": 78.0}, "method": "One cell of this glass, which learned potentials quenched from the melt and DFT then relaxed. One cell's values scatter about the glass's. The melts were cooled under a load, which was chosen to bring six trial glasses near their measured densities. So fast a quench leaves more disorder than a real glass has, and the composition may really crystallise or unmix. VASP then calculated the cells in r²SCAN+rVV10 at one k-point, without spin. A cell counts as relaxed if no force is over 0.15 eV/Å. A learned potential proposes how the ions follow a strain or a field, and directions in which it slides are pinned. That can leave one cell's modulus a fifth too high. The moduli are Voigt's averages, an upper bound. Neighbours are counted within 0.4 Å of the sum of their covalent radii but not across four-membered rings, and their means are over the atoms. The mean bond length averages each kind of bond's median. The formation energy is from the elements' crystals and molecules, whose runs had their own cutoff and k-meshes, with no correction. The electrons' responses are plain r²SCAN's. The spectrum is of independent electrons on a finer mesh, with the empty bands raised by HSE06's shift. Tauc's line is fitted where α is 100,000 to 400,000 per cm. The index is at 1550 nm, from that spectrum alone. The index leaves out the defects' absorption, below the Tauc gap or under 0.25 eV in r²SCAN. A nearly gapless cell's index can be a fifth from the others'.", "check_against_measurements": {"summary": "Against measurements on chalcogenide films and glasses, this method's mean error, and its root-mean-square error in a change, were: density 3% low and 4% (32 cases, and 1 with no value); Young's modulus 14% low and 20% (32 cases); index 7% high and 11% (18 cases); dielectric constant κ 4% high and 24% (8 cases, and 2 with no value); Tauc gap 22% low and 29% (27 cases). Over amorphous materials of all sorts, they were 1% high and 2% for 50 bond lengths, and 1% high and 13% for 53 coordination numbers. Between like materials the Tauc gap did no better than predicting no change. There were too few cases to judge dielectric constant κ. No formation energy or thermal conductivity was compared.", "properties": {"density": {"bar": "met", "least_change_taken_as_resolved": "10%"}, "Young's modulus": {"bar": "missed, with an error in a change of 20%, against a bar of 13% and 44% for predicting no change", "least_change_taken_as_resolved": "22%"}, "refractive index": {"bar": "missed, with an error in a change of 11%, against a bar of 3.5% and 22% for predicting no change", "least_change_taken_as_resolved": "13%"}, "mean bond length": {"bar": "missed, with an error in a change of 2.7% among films, against a bar of 2% and 22% for predicting no change", "least_change_taken_as_resolved": "4%"}, "mean coordination number": {"bar": "missed, with an error in a change of 13% (15% among films), against a bar of 10% and 69% for predicting no change", "least_change_taken_as_resolved": "17%"}}, "failed": {"Tauc gap, between like materials": "an error in a change of 29%, against a bar of 9% and 24% for predicting no change"}}, "atoms_in_the_cell": {"Sb": 22, "Se": 78}, "density_g_per_cm3": 4.775, "youngs_modulus_gpa": 15.98, "mean_bond_length_angstrom": 2.534, "formation_energy_ev_per_atom": -0.038, "bulk_modulus_gpa": 12.257, "shear_modulus_gpa": 6.229, "failures": [], "structure_from_the_learned_potential": {"cubic_cell_side_angstrom": 14.415, "positions_angstrom": {"Sb": [[1.007, 11.382, 9.615], [10.194, 11.099, 4.921], [3.151, 2.027, 3.029], [6.939, 12.726, 7.031], [11.527, 5.89, 1.146], [7.187, 12.516, 10.606], [11.9, 7.032, 5.623], [10.82, 12.125, 13.919], [13.767, 3.084, 4.908], [0.967, 6.768, 1.251], [9.075, 2.54, 5.916], [8.647, 4.461, 2.64], [4.486, 4.989, 0.05], [1.416, 14.179, 5.722], [1.416, 6.636, 4.898], [12.663, 13.726, 8.116], [3.953, 11.349, 5.908], [8.431, 8.602, 0.038], [11.899, 14.206, 3.942], [11.882, 9.79, 10.782], [3.452, 8.612, 8.791], [6.328, 7.773, 6.236]], "Se": [[0.21, 3.481, 10.011], [7.102, 11.728, 0.42], [8.932, 12.83, 8.698], [3.052, 0.171, 10.941], [8.635, 13.958, 12.204], [6.635, 11.357, 2.704], [10.594, 3.672, 7.709], [10.044, 2.22, 9.489], [13.635, 13.737, 1.36], [2.25, 10.433, 1.017], [7.4, 14.186, 4.935], [6.758, 0.533, 13.244], [5.151, 4.864, 3.835], [5.529, 5.568, 9.219], [13.683, 0.557, 13.728], [12.723, 4.194, 13.891], [5.389, 11.294, 13.255], [9.434, 1.699, 1.154], [9.769, 8.915, 3.496], [8.798, 6.837, 9.902], [5.808, 9.422, 8.178], [2.581, 12.088, 3.723], [13.261, 7.371, 14.296], [2.335, 8.484, 13.964], [3.161, 1.666, 9.087], [8.432, 10.254, 10.796], [3.076, 2.489, 5.911], [9.562, 6.284, 13.847], [6.484, 5.992, 2.219], [11.008, 6.727, 9.328], [2.595, 3.714, 10.035], [7.688, 10.687, 5.66], [10.734, 9.533, 13.887], [2.223, 5.132, 13.145], [13.107, 11.567, 0.604], [8.428, 4.973, 5.151], [7.621, 3.897, 12.614], [12.361, 10.226, 8.195], [4.698, 8.638, 4.331], [14.129, 5.731, 10.625], [3.165, 1.749, 0.249], [1.367, 3.053, 14.011], [1.342, 3.992, 6.371], [7.397, 2.226, 2.334], [0.547, 1.731, 3.041], [7.134, 8.865, 12.162], [10.748, 14.022, 6.378], [14.131, 7.247, 6.852], [5.832, 1.373, 5.696], [14.414, 9.674, 11.366], [10.699, 8.946, 7.125], [7.052, 2.17, 7.569], [0.895, 8.59, 3.173], [7.721, 4.942, 8.733], [14.235, 12.027, 6.088], [4.596, 5.964, 7.056], [11.601, 12.33, 11.403], [0.889, 13.669, 10.986], [13.214, 11.817, 4.008], [11.852, 1.989, 13.524], [4.05, 13.872, 3.228], [6.143, 5.677, 12.487], [3.388, 10.729, 10.342], [4.423, 7.638, 0.312], [13.884, 5.403, 3.556], [12.125, 8.5, 3.466], [11.924, 5.506, 11.261], [10.944, 2.417, 2.797], [3.03, 4.943, 2.8], [2.245, 9.504, 6.636], [14.279, 1.181, 7.337], [6.209, 2.206, 11.737], [11.984, 1.108, 10.019], [1.921, 12.051, 13.783], [6.514, 8.962, 2.819], [3.975, 13.173, 13.701], [2.952, 13.176, 7.553], [9.87, 12.943, 2.958]]}}, "structure_relaxed_by_dft": {"cubic_cell_side_angstrom": 14.539, "positions_angstrom": {"Sb": [[0.999, 11.468, 9.652], [10.304, 11.157, 4.923], [3.143, 2.122, 3.16], [6.982, 12.77, 7.111], [11.66, 5.995, 1.175], [7.229, 12.573, 10.744], [11.979, 7.121, 5.683], [11.088, 12.294, 13.957], [13.903, 3.163, 4.928], [0.974, 6.848, 1.328], [9.089, 2.599, 6.08], [8.892, 4.404, 2.634], [4.735, 5.032, 0.038], [1.256, 14.151, 5.733], [1.38, 6.828, 4.986], [12.725, 13.8, 8.18], [4.002, 11.491, 5.95], [8.562, 8.759, 0.131], [11.977, 14.273, 4.001], [12.008, 9.758, 10.848], [3.479, 8.72, 8.845], [6.397, 7.918, 6.323]], "Se": [[0.182, 3.246, 10.602], [7.221, 11.908, 0.508], [8.941, 12.893, 8.798], [3.077, 0.1, 10.958], [8.684, 13.984, 12.381], [6.618, 11.569, 2.745], [10.389, 3.701, 8.064], [9.949, 1.949, 9.619], [13.824, 13.929, 1.343], [2.452, 10.465, 1.0], [7.526, 14.26, 5.035], [6.854, 0.598, 13.339], [5.372, 5.076, 3.876], [5.437, 5.66, 9.233], [13.805, 0.669, 13.835], [12.812, 4.243, 14.05], [5.539, 11.392, 13.422], [9.454, 1.739, 1.075], [9.809, 8.96, 3.518], [8.746, 6.827, 9.906], [5.847, 9.558, 8.266], [2.693, 12.196, 3.708], [13.438, 7.423, 14.442], [2.47, 8.423, 14.126], [3.093, 1.677, 9.156], [8.464, 10.292, 10.929], [3.015, 2.344, 5.958], [9.721, 6.468, 14.001], [6.662, 6.078, 2.112], [10.961, 6.787, 9.327], [2.478, 3.677, 10.229], [7.796, 10.762, 5.71], [10.833, 9.718, 13.999], [2.464, 5.18, 13.16], [13.383, 11.759, 0.531], [8.569, 4.997, 5.139], [7.851, 3.976, 12.721], [12.255, 10.388, 8.264], [4.773, 8.802, 4.409], [14.141, 5.588, 10.555], [3.2, 1.845, 0.302], [1.519, 3.226, 14.147], [1.412, 3.989, 6.374], [7.461, 2.243, 2.353], [0.554, 1.894, 3.015], [7.222, 8.933, 12.373], [10.826, 14.094, 6.436], [14.224, 7.484, 6.894], [5.84, 1.279, 5.583], [0.035, 9.652, 11.305], [10.692, 9.007, 7.159], [6.868, 2.288, 7.488], [0.896, 8.71, 3.176], [7.636, 4.913, 8.772], [14.291, 11.983, 6.087], [4.562, 6.144, 7.058], [11.775, 12.313, 11.411], [0.908, 13.741, 11.101], [13.351, 11.938, 3.944], [11.933, 2.063, 13.689], [4.066, 13.997, 3.107], [6.336, 5.733, 12.606], [3.398, 10.868, 10.377], [4.518, 7.605, 0.593], [13.99, 5.527, 3.664], [12.15, 8.558, 3.476], [11.968, 5.68, 11.317], [10.91, 2.412, 2.85], [3.208, 4.934, 2.973], [2.287, 9.628, 6.673], [14.33, 1.111, 7.343], [6.468, 2.28, 11.784], [11.992, 1.035, 10.101], [2.012, 12.108, 13.997], [6.496, 9.154, 2.822], [4.097, 13.262, 13.654], [2.913, 13.312, 7.544], [9.964, 13.016, 2.984]]}}, "run_times": ["melt and quench on a learned NEP in LAMMPS, and an anneal on PET-MAD-S 1.6, 6 runs (100 atoms): 1,025 to 1,076 s each on 4 vCPUs (AMD EPYC).", "r²SCAN+rVV10 relaxation in VASP, 6 runs (100 atoms): 773 to 2,644 s each on 16 vCPUs (AMD EPYC, Intel Xeon).", "r²SCAN response to a field in VASP, with no result, 2 runs: 68 to 123 s each on 16 vCPUs (AMD EPYC).", "r²SCAN+rVV10 elastic constants in VASP, 6 runs (100 atoms): 875 to 1,434 s each on 16 vCPUs (AMD EPYC, Intel Xeon).", "HSE06 levels in VASP, 4 runs (100 atoms): 169 to 318 s each on 16 vCPUs (AMD EPYC, Intel Xeon).", "r²SCAN optical spectrum in VASP, 4 runs (100 atoms): 424 to 683 s each on 16 vCPUs (AMD EPYC, Intel Xeon).", "r²SCAN response to a field in VASP, 2 runs (100 atoms): 3,685 to 4,119 s each on 16 vCPUs (AMD EPYC).", "r²SCAN+rVV10 force constants in VASP, 2 runs (100 atoms): 468 to 773 s each on 16 vCPUs (AMD EPYC)."]}